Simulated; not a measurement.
{"title": "SiH₃* → SiH₂* + H*, at the two atoms of one dimer (Si–SiH₃ and Si–H) on Si(001)-2×1, with one P atom just under the site", "sort": "decomposition of an adsorbed fragment", "process": "epitaxy on Si from the vapour, or its doping, pretreatment or contamination", "equation": "SiH₃* → SiH₂* + H*", "surface": "Si(001)-2×1, with one P atom just under the site: rows of dimers, eight to a cell. It is clean but for the reacting site. The site is the two atoms of one dimer (Si and Si), of which the first bears SiH₃ and the second H. In the equation, * marks a group on the surface.", "series": [{"series": "decomposition of an adsorbed fragment, as a guest atom changes (reaction: SiH₃* → SiH₂* + H*; crystal: Si; face: (001)-2×1; cover of the other sites: none; other atom's group: H; at the two atoms of one dimer (Si–SiH₃ and Si–H))", "what_changes": "a guest atom", "here": "with one P atom just under the site"}, {"series": "decomposition of an adsorbed fragment, as the reaction changes (crystal: Si; face: (001)-2×1; cover of the other sites: none; site: the two atoms of one dimer; other atom's group: H; a guest atom: with one P atom just under the site)", "what_changes": "the reaction", "here": "SiH₃* → SiH₂* + H*, at the two atoms of one dimer (Si–SiH₃ and Si–H)"}], "method": {"slab": "The slab has 7 atomic layers, and was built at the bulk's r²SCAN+rVV10 lattice constants. Its lowest two layers are held, as is the underside's ending of H. The top's reconstruction and cover were chosen, and weren't tested against others. For this record DFT relaxed all but the 64 held atoms of the slab's 149 (Si₁₁₂PH₃₆), in a periodic cell of 15.37 by 15.37 Å at 90° (2.36 nm²) that is 25 Å high.", "dft": "Plane-wave PAW DFT in our DFT code, with a cutoff of 510 eV (around which the plane waves fade out), the single k-point (0.25, 0.25), Gaussian smearing of 0.02 eV and a dipole correction. Structures were converged on r²SCAN+rVV10's own forces, to 0.03 eV/Å unless a doubt says otherwise, by our optimiser, in which a learned potential only chooses the next point. Each energy is then a single point with a search for lower electronic states, magnetic ones included. The values in HSE06-D3(BJ), rev-vdW-DF2 and RPBE are such single points on r²SCAN+rVV10's structures, and not those methods' own minima or saddles. RPBE has no dispersion term, so can put a state that dispersion binds, as it does a large adsorbed molecule, far too high.", "search": "Paths were searched with the potential PET-MAD (PET-MAD-S 1.6, learned from r²SCAN without spin), with D3(BJ) added. From 13 choices of reacting atoms it relaxed 132 poses with the bonds half made, tried to climb from 17 of them to saddles, and drove the bonds from 10 other starts, and found 11 paths, repeats included. The choices were of these sorts: the group's H moves to a surface Si atom that is two bonds from its site, and its Si atom bonds to a surface Si atom that is bonded to its site; the group's H moves to a surface Si atom that is two bonds from its site, and its Si atom bonds to a surface Si atom that is two bonds from its site; the group's H moves to a surface Si atom that is two bonds from its site, and its Si atom bonds to a surface Si atom that is three or more bonds from its site; the group's H moves to a surface Si atom that is three or more bonds from its site, and its Si atom bonds to a surface Si atom that is bonded to its site; the group's H moves to a surface Si atom that is three or more bonds from its site, and its Si atom bonds to a surface Si atom that is two bonds from its site; the group's H moves to a surface Si atom that is three or more bonds from its site, and its Si atom bonds to a surface Si atom that is three or more bonds from its site. 3 of the lowest paths were then tried in DFT. The record gives one that runs downhill from the gas if there is one, and otherwise the lowest, preferring those without side reactions. Each saddle has a negative curvature in DFT, and was followed down on both sides. A lower path, or another reaction altogether, may exist.", "zero_point_terms": "They are harmonic, from the vibrations of 13 atoms at and around the reacting bonds, with all the others held. Each is for r²SCAN+rVV10's own states, and needn't suit a method whose value is between others.", "warnings": "The optimiser's points go through the program's interface for dynamics, which can warn of a trajectory's energy whenever the search jumps to an unrelated structure. A real change of electronic state at a given structure shows against its single point, and is then listed as a doubt."}, "known_errors": ["This sort of step missed our check against measurements. Against a barrier that we estimated from the measured lifetime of SiH₃ on Si(001) and an assumed prefactor, with zero-point terms added and the lowest of our mechanisms, r²SCAN+rVV10 was 0.34 eV too low (36% of its size). On the same structures the error was 0.34 eV (37%) in HSE06-D3(BJ), 0.53 eV (56%) in rev-vdW-DF2, 0.40 eV (43%) in RPBE.", "In 94 random steps of this kind, a second search with two to four times the tries found a path more than 0.1 eV lower, or one with no barrier, in 6, where barriers averaged 1.0 eV. Six slower ones hadn't ended, and neither search can find a mechanism that wasn't among its routes.", "On our structures, mostly of non-metals, VASP's single points repeated 133 of r²SCAN+rVV10's barriers to 0.008 eV on average (1% of their mean size), and 159 reaction energies to 0.012 eV (1%). A finer k-mesh moved such values by under 0.01 eV on average (under 1%), and by 0.17 eV at most.", "Energies are electronic ones, extrapolated to no smearing, with no zero-point, thermal or entropy terms and no spin–orbit coupling. They hold for this slab and coverage, and the slab's size wasn't varied for this case."], "doubts": ["Some of these results are doubtful; see the notes after them."], "reacting_bonds": {"site_and_mechanism": "the group's H moves to a surface Si atom that is three or more bonds from its site, and its Si atom bonds to a surface Si atom that is two bonds from its site", "bonds_to_form": ["H147–Si10", "Si146–Si7"], "bonds_to_break": ["Si146–H147"]}, "outcome": "One saddle was found on the path.", "values": [{"quantity": "barrier", "definition": "The energy of the saddle less that of the surface before the step. The path itself starts 0.17 eV above the latter, and no barrier between those two was calculated.", "eV": {"r²SCAN+rVV10": 0.86, "HSE06-D3(BJ)": 0.99, "rev-vdW-DF2": 1.01, "RPBE": 1.08}, "agreement": "The slab's 3 methods with dispersion span 0.15 eV, or 17% of r²SCAN+rVV10's value.", "zero_point_term_to_add_eV": {"r²SCAN+rVV10": -0.1}}, {"quantity": "reverse barrier", "definition": "The energy of the saddle less that of the path's end.", "eV": {"r²SCAN+rVV10": 1.83, "HSE06-D3(BJ)": 1.83, "rev-vdW-DF2": 1.72, "RPBE": 1.71}, "agreement": "The slab's 3 methods with dispersion span 0.11 eV, or 6% of r²SCAN+rVV10's value.", "zero_point_term_to_add_eV": {"r²SCAN+rVV10": -0.12}}, {"quantity": "reaction energy", "definition": "The energy of the path's end less that of the surface before the step. It's negative where the step releases energy. The product is the minimum in which this path ends, and may not be the lowest.", "eV": {"r²SCAN+rVV10": -0.96, "HSE06-D3(BJ)": -0.85}, "zero_point_term_to_add_eV": {"r²SCAN+rVV10": 0.02}}, {"quantity": "reaction energy to the lowest product found", "definition": "The same equation's energy, to the lowest product of a separate search over sites and conformers, which a learned potential proposed and DFT relaxed. No path to that product was calculated. This case's series take this value. Its route or site, before it relaxed: the group's H moves to a surface Si atom that is two bonds from its site, and its Si atom bonds to a surface Si atom that is two bonds from its site. In it Si7 is bonded to P23, Si146, Si8 and Si19; Si15 is bonded to H149, Si27, Si31 and Si16; Si146 is bonded to H148, H147, Si7 and Si11; H149 is bonded to Si15.", "eV": {"r²SCAN+rVV10": -1.14, "HSE06-D3(BJ)": -1.06, "rev-vdW-DF2": -0.98, "RPBE": -0.95}, "agreement": "The slab's 3 methods with dispersion agree on the sign, and span 0.16 eV, or 14% of r²SCAN+rVV10's value. RPBE, without dispersion, has the same sign as r²SCAN+rVV10."}], "rate_constants": {"about": "log₁₀ of rates in s⁻¹ over one saddle at one site, by harmonic transition-state theory. Each takes its method's energies, and r²SCAN+rVV10's quantum vibrations of the atoms that the zero-point terms cover, with those under 50 cm⁻¹ raised to that. The spread is that of the methods with dispersion. It isn't the whole error, since tunnelling, other paths, anharmonic motion and the other atoms' entropy are left out. None is given where a barrier is too low for the theory, or from a molecule that the method binds by under 3kT. They haven't been checked against measurements, and aren't rates of growth or etching.", "tables": [{"of": "From the surface before the step over the saddle.", "rates": [{"celsius": 400, "log10_per_second": {"r²SCAN+rVV10": 6.8, "HSE06-D3(BJ)": 5.9, "rev-vdW-DF2": 5.7, "RPBE": 5.2}, "spread_in_decades": 1.1}, {"celsius": 600, "log10_per_second": {"r²SCAN+rVV10": 8.2, "HSE06-D3(BJ)": 7.4, "rev-vdW-DF2": 7.3, "RPBE": 6.9}, "spread_in_decades": 0.9}, {"celsius": 800, "log10_per_second": {"r²SCAN+rVV10": 9.0, "HSE06-D3(BJ)": 8.4, "rev-vdW-DF2": 8.4, "RPBE": 8.0}, "spread_in_decades": 0.6}, {"celsius": 1000, "log10_per_second": {"r²SCAN+rVV10": 9.6, "HSE06-D3(BJ)": 9.1, "rev-vdW-DF2": 9.1, "RPBE": 8.8}, "spread_in_decades": 0.5}]}, {"of": "Backwards from the path's end over the saddle.", "rates": [{"celsius": 400, "log10_per_second": {"r²SCAN+rVV10": 0.9, "HSE06-D3(BJ)": 0.9, "rev-vdW-DF2": 1.7, "RPBE": 1.7}, "spread_in_decades": 0.8}, {"celsius": 600, "log10_per_second": {"r²SCAN+rVV10": 3.9, "HSE06-D3(BJ)": 3.9, "rev-vdW-DF2": 4.6, "RPBE": 4.6}, "spread_in_decades": 0.7}, {"celsius": 800, "log10_per_second": {"r²SCAN+rVV10": 5.9, "HSE06-D3(BJ)": 5.8, "rev-vdW-DF2": 6.4, "RPBE": 6.4}, "spread_in_decades": 0.6}, {"celsius": 1000, "log10_per_second": {"r²SCAN+rVV10": 7.2, "HSE06-D3(BJ)": 7.1, "rev-vdW-DF2": 7.6, "RPBE": 7.6}, "spread_in_decades": 0.5}]}]}, "notes": ["HSE06-D3(BJ)'s values are less sure, since the program warned of the surface before the step, the saddle and the path's end (dispersion reference change)."], "states": {"about": "All of these are r²SCAN+rVV10's, unless a key names another method. An atom's number is its place in the cell, and a bonded neighbour is any atom within about 1.3 times the sum of the covalent radii, which at a saddle can be a mere contact. Energies count from the surface before the step, with any arriving gas far away. An imaginary wavenumber is from DFT's curvature along a direction that the optimiser's model gave, so its size is a lower limit. Stiff vibrations are the harmonic ones above 1300 cm⁻¹, of the atoms around the reacting bonds alone. Bader's charges are left out where their basins were doubtful, and on a slab with covalent bonds between like atoms, where their signs can mislead. Löwdin's are on another scale, and are too positive by the electrons that their orbitals miss, as their mean shows. Atoms' moments are Hirshfeld's. A slab's gap and edges are those of the whole thin slab at its k-points, surface states and underside included, so they aren't the material's own. Those points omit Γ, so they can overstate even the slab's gap, and serve only to compare states. The dipole is the whole cell's, and is positive where its positive end is on top.", "in_order": [{"state": "the surface before the step", "is": "a minimum", "energy_eV": 0.0, "lengths_Å": {"H147–Si10": 3.41, "Si146–Si7": 3.89, "Si146–H147": 1.48}, "stiff_vibrations_per_cm": [2204, 2215, 2230], "bonded_neighbours_Å": {"Si7": "P23 2.38, Si19 2.41, Si8 2.42", "Si10": "Si9 2.34, Si26 2.38, Si22 2.39", "Si146": "H148 1.48, H147 1.48, H149 1.49, Si11 2.35", "H147": "Si146 1.48"}, "loewdin_charges_e": {"Si7": -0.11, "Si10": -0.13, "Si146": 0.41, "H147": -0.06, "mean of all atoms": 0.04}, "moments_muB": {"cell": 1.0, "Si8": 0.54}, "gap_eV": {"r²SCAN+rVV10": 0.35, "HSE06-D3(BJ)": 0.65}, "band_edges_from_the_vacuum_eV": {"r²SCAN+rVV10": {"highest_filled": -5.03, "lowest_empty": -4.68}, "HSE06-D3(BJ)": {"highest_filled": -5.13, "lowest_empty": -4.48}}, "dipole_e_Å": -0.28}, {"state": "the path's start", "is": "a minimum", "energy_eV": 0.17, "lengths_Å": {"H147–Si10": 3.52, "Si146–Si7": 3.93, "Si146–H147": 1.49}}, {"state": "the saddle", "is": "a saddle", "energy_eV": 0.86, "lengths_Å": {"H147–Si10": 1.65, "Si146–Si7": 4.23, "Si146–H147": 1.96}, "angles_deg": {"Si146–H147–Si10": 153, "H147–Si146–Si7": 113}, "imaginary_wavenumber_per_cm": 789, "stiff_vibrations_per_cm": [2193, 2220], "bonded_neighbours_Å": {"Si7": "P23 2.39, Si19 2.41, Si8 2.42", "Si10": "H147 1.65, Si26 2.35, Si22 2.35, Si9 2.44", "Si146": "H148 1.48, H149 1.49, Si11 2.36", "H147": "Si10 1.65"}, "loewdin_charges_e": {"Si7": -0.11, "Si10": 0.15, "Si146": 0.33, "H147": -0.07, "mean of all atoms": 0.04}, "moments_muB": {"cell": -1.0, "Si8": 0.54, "Si146": -0.39, "Si10": -0.24}, "gap_eV": {"r²SCAN+rVV10": 0.46, "HSE06-D3(BJ)": 0.75}, "dipole_e_Å": -0.2}, {"state": "the path's end", "is": "a minimum", "energy_eV": -0.96, "lengths_Å": {"H147–Si10": 1.49, "Si146–Si7": 2.4, "Si146–H147": 4.39}, "stiff_vibrations_per_cm": [2149, 2171, 2197], "bonded_neighbours_Å": {"Si7": "P23 2.34, Si146 2.40, Si8 2.42, Si19 2.43", "Si10": "H147 1.49, Si26 2.36, Si22 2.37, Si9 2.39", "Si146": "H148 1.49, H149 1.49, Si7 2.40, Si11 2.40", "H147": "Si10 1.49"}, "loewdin_charges_e": {"Si7": 0.11, "Si10": 0.18, "Si146": 0.33, "H147": -0.04, "mean of all atoms": 0.04}, "moments_muB": {"cell": 1.0, "Si9": 0.58, "Si3": 0.43, "Si4": -0.41}, "gap_eV": {"r²SCAN+rVV10": 0.46, "HSE06-D3(BJ)": 0.78}, "dipole_e_Å": -0.18}]}, "structures": {"about": "Positions in Å of the reacting groups and the atoms that hold them, with the vacuum along +z. The slab is periodic in its plane, so two bonded atoms may be printed a cell apart. The minima and saddles are r²SCAN+rVV10's.", "the path's start": "Si7 8.24 3.96 15.22; Si8 10.63 3.84 14.87; Si9 0.66 7.69 14.90; Si10 3.05 7.70 14.95; Si11 8.31 7.63 14.88; Si19 7.79 2.06 13.81; Si22 3.81 5.80 13.79; P23 7.85 5.72 13.66; Si26 3.76 9.59 13.76; Si146 7.28 7.35 16.97; H147 5.93 6.77 16.75; H148 8.07 6.47 17.88; H149 7.15 8.69 17.58", "the saddle": "Si7 8.23 3.96 15.21; Si8 10.62 3.84 14.87; Si9 0.80 7.68 14.97; Si10 3.24 7.69 14.97; Si11 8.14 7.64 14.87; Si19 7.79 2.06 13.80; Si22 3.80 5.78 13.72; P23 7.82 5.71 13.64; Si26 3.77 9.59 13.71; Si146 6.41 7.57 16.48; H147 4.50 7.66 16.03; H148 6.34 6.38 17.36; H149 6.40 8.82 17.28", "the path's end": "Si7 8.51 4.11 14.94; Si8 10.90 3.93 15.28; Si9 0.68 7.68 14.91; Si10 3.07 7.69 15.00; Si11 8.34 7.46 14.90; Si19 7.77 2.05 13.87; Si22 3.80 5.80 13.78; P23 7.90 5.76 13.40; Si26 3.73 9.58 13.75; Si146 7.56 5.76 16.40; H147 3.63 7.70 16.38; H148 7.92 5.81 17.85; H149 6.07 5.74 16.28"}, "notes_on_the_results": {"doubts": ["In at least one state a bare dimer is flat, with opposed spins, where the clean face's are buckled. ", "The program warned of the lowest product in HSE06-D3(BJ) (dispersion reference change).", "Another proposed path, which might be lower, came to nothing in DFT. A fragment took another site first.", "The single point of the path's start has a force of 0.39 eV/Å, where the run that made its structure had 0.02.", "The program warned of the electronic state or energy of the saddle (changed order)."]}, "run_times": ["relaxations with the learned potential PET-MAD and D3(BJ) (149 atoms): 95 s on 8 vCPUs (AMD EPYC).", "r²SCAN+rVV10 relaxation in our DFT code, with the learned potential PET-MAD choosing the steps, 14 runs (149 to 151 atoms): 180 to 1,659 s each on 16 vCPUs (AMD EPYC, Intel Xeon).", "r²SCAN+rVV10 single point in our DFT code, with a search for lower electronic states, 15 runs (149 atoms): 111 to 1,269 s each on 16 vCPUs (AMD EPYC, AMD EPYC 9755, Intel Xeon).", "search for the step's paths with the learned potential PET-MAD and D3(BJ) (149 atoms): 3,188 s on 16 vCPUs (Intel Xeon).", "r²SCAN+rVV10 search for saddles and their ends in our DFT code, with the learned potential PET-MAD choosing the steps (149 atoms): 12,556 s on 16 vCPUs (AMD EPYC).", "rev-vdW-DF2 single point in our DFT code, with a search for lower electronic states, 2 runs (149 atoms): 159 to 160 s each on 16 vCPUs (AMD EPYC, Intel Xeon).", "RPBE single point in our DFT code, with a search for lower electronic states, 2 runs (149 atoms): 108 to 200 s each on 16 vCPUs (AMD EPYC, Intel Xeon).", "HSE06-D3(BJ) single point in our DFT code, with a search for lower electronic states (149 atoms): 25 s on one H200.", "rev-vdW-DF2 single points on 2 structures in our DFT code, with a search for lower electronic states (149 atoms): 606 s on 16 vCPUs (AMD EPYC).", "RPBE single points on 2 structures in our DFT code, with a search for lower electronic states (149 atoms): 449 s on 16 vCPUs (AMD EPYC).", "HSE06-D3(BJ) single points on 2 structures in our DFT code, with a search for lower electronic states (149 atoms): 47 s on one H200.", "r²SCAN+rVV10 force constants by finite differences in our DFT code, 3 runs (149 atoms): 2,409 to 2,955 s each on 16 vCPUs (AMD EPYC).", "search for the lowest product with the learned potential PET-MAD and D3(BJ) (149 atoms): 397 s on 16 vCPUs (Intel Xeon).", "HSE06-D3(BJ) single point in our DFT code, with a search for lower electronic states (149 atoms): 1,443 s on 16 vCPUs (Intel Xeon)."]}